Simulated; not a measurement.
{"formula": "C22H16O2", "space_group": "Pc", "property": "orbital make-up of the electronic states", "method": {"name": "r²SCAN+rVV10, with Löwdin's projections of the states", "program": "our DFT code", "known_error": "In our tests on 61 crystals, our DFT code and VASP agreed within 0.05 eV on a centre and 1 point on a share nine times in ten, but another choice of orbitals often changes a share by 10 to 60% of itself, and typically moves a centre by 0.1 eV, or by 0.3 for an early metal's d and 0.7 for a metal's p."}, "notes": ["Our DFT code projects the states on free atoms' orbitals, made orthogonal by Löwdin's method, and our own script averages over energy, so counts and shares are approximate.", "A shell's centre is the mean energy of the middle 80% of its filled states, over all its element's atoms, and its marks are the means around their 10% and 90% points. Its count includes its share of the bonds, so a formally empty shell has one too.", "What a shell has below the lowest energy that is counted, as in the 2s bands of N, O and F, is left out, so its count can be short.", "Energies are from the valence-band top, and states are counted down to −12 eV. A shell may have gaps between its marks, so its centre is a mean and needn't be a level. Weight in a distant band can pull a mark far out, and the centre too.", "The shares of the highest filled and the lowest empty state are means over any states that are degenerate with them. Those within 0.3 eV can differ, since a flatter band nearby can outweigh that state.", "The rest of the states lies in shells that aren't named, such as most elements' outer s, or in no orbital, as between the atoms.", "The remaining notes are on the crystal's structure and ground state.", "In a crystal of molecules, the gap in r²SCAN+rVV10 was typically 35 to 45% narrower than by G₀W₀ in our tests."], "structure": {"cell": {"a": 15.93, "b": 7.058, "c": 6.86, "beta": 103.18}, "sites": [["C", "2a", 0, 0.0382, 0], ["C", "2a", -0.0004, 0.4041, 0.8448], ["C", "2a", 0.0762, 0.124, 0.9912], ["C", "2a", 0.0769, 0.3099, 0.9121], ["C", "2a", 0.1589, 0.3981, 0.8972], ["C", "2a", 0.169, 0.4089, 0.3985], ["C", "2a", 0.2289, 0.2815, 0.874], ["C", "2a", 0.2471, 0.3234, 0.3763], ["C", "2a", 0.3031, 0.3629, 0.8517], ["C", "2a", 0.3802, 0.2609, 0.8171], ["C", "2a", 0.4464, 0.2048, 0.1831], ["C", "2a", 0.4565, 0.2604, 0.9946], ["C", "2a", 0.5173, 0.1912, 0.3437], ["C", "2a", 0.5387, 0.304, 0.9694], ["C", "2a", 0.5993, 0.2326, 0.317], ["C", "2a", 0.6098, 0.2887, 0.1297], ["C", "2a", 0.7645, 0.1398, 0.8654], ["C", "2a", 0.7646, 0.3263, 0.7917], ["C", "2a", 0.8406, 0.0444, 0.9339], ["C", "2a", 0.8406, 0.4142, 0.784], ["C", "2a", 0.9201, 0.1313, 0.9304], ["C", "2a", 0.9202, 0.3192, 0.8524], ["H", "2a", -0.0001, 0.1035, 0.5614], ["H", "2a", -0.0014, 0.4555, 0.2795], ["H", "2a", 0.1189, 0.3124, 0.4186], ["H", "2a", 0.1368, 0.0512, 0.0477], ["H", "2a", 0.2242, 0.1288, 0.8678], ["H", "2a", 0.3603, 0.1153, 0.777], ["H", "2a", 0.3825, 0.1731, 0.2045], ["H", "2a", 0.3993, 0.3248, 0.6886], ["H", "2a", 0.5085, 0.1465, 0.4891], ["H", "2a", 0.5469, 0.3494, 0.8236], ["H", "2a", 0.6549, 0.2221, 0.4418], ["H", "2a", 0.6737, 0.3191, 0.1077], ["H", "2a", 0.7036, 0.0724, 0.8678], ["H", "2a", 0.7038, 0.4001, 0.7416], ["H", "2a", 0.8407, 0.0989, 0.4916], ["H", "2a", 0.841, 0.4426, 0.226], ["O", "2a", 0.2638, 0.1551, 0.3742], ["O", "2a", 0.3128, 0.4472, 0.3553]], "relaxed_in": "r²SCAN+rVV10", "starting_structure": "a measured one from the Crystallography Open Database"}, "values": {"filled_shells": {"C 2p": {"electrons_per_atom": 2.8, "centre_eV": -4.93, "lower_mark_eV": -9.5, "upper_mark_eV": -1.1}, "H 1s": {"electrons_per_atom": 0.7, "centre_eV": -5.83, "lower_mark_eV": -9.7, "upper_mark_eV": -3.1}, "O 2p": {"electrons_per_atom": 4.5, "centre_eV": -4.44, "lower_mark_eV": -9.3, "upper_mark_eV": -1.2}}, "shares_within_0.3_eV_of_the_valence_band_top_percent": {"C 2p": 92, "O 2p": 7, "the rest": 1}, "shares_within_0.3_eV_of_the_conduction_band_bottom_percent": {"C 2p": 86, "O 2p": 10, "H 1s": 1, "the rest": 4}, "shares_of_the_highest_filled_state_percent": {"C 2p": 98, "O 2p": 1, "the rest": 1}, "shares_of_the_lowest_empty_state_percent": {"C 2p": 86, "O 2p": 9, "H 1s": 1, "the rest": 4}}, "ground_state": {"method": "r²SCAN+rVV10", "program": "our DFT code", "energy_above_hull_meV_per_atom": 179, "magnetic_order": "none"}, "run_times": {"this_property": ["Our DFT code, r²SCAN+rVV10 single point with density of states (80 atoms, 48 k-points, 288-point k-mesh for the density of states): 3.9 min on 16 vCPUs (AMD EPYC)."]}}